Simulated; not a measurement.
{"formula": "CaBi2O(BO3)2", "space_group": "Pnma", "property": "band gap", "method": {"name": "HSE06, without phonons or spin–orbit coupling, but for the values that name the coupling", "program": "dft", "known_error": "In our tests on 56 compounds of Tl, Pb or Bi, HSE06 without spin–orbit coupling missed the measured gap by 0.5 eV on average, and was usually too wide."}, "notes": ["The change that spin–orbit coupling makes to the gap is from HSE06 made self-consistent with it.", "HSE06's band edges weren't searched for again with the coupling, so its gap with that may really be narrower.", "In our tests on 16 gaps under 4 eV, HSE06 with the coupling was 0.2 eV narrower than measured on average, and it can be 1 eV narrower in an ionic crystal."], "caution": "The crystal's structure or ground state is in some doubt; see the notes after the results.", "values": {"band_gap_eV": 4.38, "gap_type": "direct", "valence_top_at": "Γ", "conduction_bottom_at": "Γ", "least_direct_gap_eV": 4.38, "band_gap_with_spin_orbit_eV": 3.84, "least_direct_gap_with_spin_orbit_eV": 3.84}, "structure": {"cell": {"a": 8.856, "b": 12.453, "c": 5.443}, "sites": [["Ca", "4c", 0.168, 0.25, 0.0462], ["Bi", "8d", 0.1711, 0.589, 0.0611], ["B", "8d", 0.017, 0.1191, 0.5106], ["O", "4c", 0.366, 0.25, 0.4682], ["O", "8d", 0.0933, 0.1094, 0.2952], ["O", "8d", 0.1028, 0.1212, 0.7259], ["O", "8d", 0.1366, 0.6219, 0.4636]], "relaxed_in": "r²SCAN+rVV10", "starting_structure": "a calculated one from the Materials Project"}, "ground_state": {"method": "r²SCAN+rVV10", "program": "dft", "energy_above_hull_meV_per_atom": 0, "band_gap_eV": 3.74, "band_gap_with_spin_orbit_eV": 3.19, "magnetic_order": "none"}, "notes_on_the_results": {"notes": ["The remaining notes are on the crystal's structure and ground state.", "The ground state's band edges weren't searched for again with spin–orbit coupling, so its gap with that may be too wide."]}, "run_times": {"this_property": ["HSE06 single point with band energies (48 atoms, 18 k-points, bands at 6 k-points): 67 s on 32 vCPUs (AMD EPYC).", "HSE06 single point (48 atoms, 8 k-points): 29 s on 16 vCPUs (AMD EPYC).", "HSE06+SOC single point (48 atoms, 8 k-points): 99 s on 32 vCPUs (AMD EPYC).", "Together these used 96 vCPU-minutes."]}}